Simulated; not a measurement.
{"formula": "Ba2MgAg3Al4", "space_group": "P-4m2", "property": "optical response and colour of a metal", "method": {"name": "r²SCAN", "program": "dft", "known_error": "In our tests on 21 metals, its reflectance near 633 nm missed the measured one by 4 percentage points in the median, but by 19 to 28 in copper, TiN and AuAl₂, and in an earlier test by 38 in VN."}, "notes": ["The spectrum is that of independent particles, without local fields or spin–orbit coupling. The free electrons' damping isn't calculated, but taken as 0.1 eV. The transitions between bands are smeared by 0.1 eV, and their lifetimes, which would smooth peaks and dips, are left out.", "A reflectance is a flat surface's at normal incidence, and the colour is that of its mirror reflection in daylight. They and ε are means over polarisations. The film is free-standing and has that mean ε, and the sunlight is AM1.5G. The sphere is far smaller than the wavelength, and a value for a range is a mean over photon energy.", "r²SCAN puts the filled d bands of Ag too high, so any transitions from them begin too low, in a true metal by some tenths of an eV.", "The lowest plasmon is taken as the first energy at which ε₁ rises through zero with an ε₂ under 2, or under 5 if that zero is sharp. The strongest peak of energy loss can lie far higher. Over 8 eV ε₁ often grazes zero, so the plasmon can be many eV wide, and another zero could have counted. Its energy hasn't been tested against measurement."], "values": {"unscreened_plasma_energy_of_free_electrons_eV": 4.23, "least_unscreened_plasma_energy_over_polarisations_eV": 3.47, "polarisation_of_plasmon_and_onset": "across c", "lowest_plasmon_eV": 10.36, "interband_onset_eV": null, "reflectance_percent": {"450 nm": 47, "550 nm": 62, "633 nm": 63, "650 nm": 65}, "permittivity_at_633_nm": {"ε1": -8.0, "ε2": 12}, "interband_ε2": {"0.5 eV": 59, "0.75 eV": 40, "1 eV": 29, "1.25 eV": 25, "1.5 eV": 21, "2 eV": 12, "3 eV": 7.8, "5 eV": 4.1}, "plasmonic_quality_−ε1/ε2_at_633_nm": 0.67, "colour_CIELAB": {"L*": 82, "a*": -2, "b*": 12, "C*": 13}, "sunlight_absorbed_by_an_opaque_piece_percent": 35, "daylight_through_a_10_nm_film_percent": 36, "width_of_hyperbolic_range_eV": 0.0, "absorption_of_a_small_sphere_in_water_um2_per_um3": {"400 to 700 nm": 27, "700 to 1350 nm": 5.2}, "mean_interband_ε2_from_800_to_2500_nm": 32}, "structure": {"cell": {"a": 4.628, "c": 11.404}, "sites": [["Ba", "2g", 0, 0.5, 0.2556], ["Mg", "1a", 0, 0, 0], ["Ag", "1b", 0.5, 0.5, 0], ["Ag", "2g", 0, 0.5, 0.6213], ["Al", "1c", 0.5, 0.5, 0.5], ["Al", "1d", 0, 0, 0.5], ["Al", "2g", 0, 0.5, 0.8624]], "relaxed_in": "r²SCAN", "starting_structure": "a calculated one from the Alexandria database"}, "ground_state": {"method": "r²SCAN", "program": "dft", "energy_above_hull_meV_per_atom": 107, "magnetic_order": "none"}, "notes_on_the_results": {"notes": ["The free electrons' plasma energy is 4.23 eV (4.6 across c and 3.5 along c). The plasmon is given for light polarised across c, where the crystal conducts best. With the transitions between bands, the lowest plasmon lies at 10.36 eV, where that polarisation's ε₁ rises through zero and ε₂, with the free electrons' part, is 0.99.", "For light polarised across c, the ε₂ of the transitions between bands is already over 1 at 0.3 eV, the lowest energy that is looked at, so no onset is given. A clear window, in which it stays under 1 just above the plasmon, is looked for only where the plasmon lies under 5 eV.", "At 633 nm, depending on the polarisation, it reflects 61% across c and 67% along c, a contrast of 7 points by the unrounded values.", "The absorption of a small sphere of it in water has no strong, clear peak between 0.5 and 5 eV, but rises to 115 μm² per μm³ by 5 eV. The sphere's plasmon needs ε₁ near −3.5 and a small ε₂.", "From 2.59 eV to 3.35 eV, ε₁ is negative for one polarisation and positive for another. But to count as hyperbolic it has to be larger in size than ε₂ in both, and no such range is 0.05 eV wide. Within that stretch it comes nearest at 2.76 eV, where ε is −4.8 + 8.1i across c and 1.8 + 7.0i along c."]}, "run_times": {"this_property": ["r²SCAN single point with independent-particle optics (10 atoms, 256 k-points, 128-point k-mesh for the optics, 131 bands, k·p interpolation between the k-points): 82 s on 4 vCPUs (AMD EPYC)."]}}